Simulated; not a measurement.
{"formula": "C24H42Br2N2S2Si2", "space_group": "P-1", "property": "refractive index and optical absorption", "method": {"name": "r²SCAN+rVV10 by independent particles, moved to HSE06's gap, without excitons, local fields, phonons or spin–orbit coupling", "program": "dft", "known_error": "In our tests on three crystals of molecules or rare-gas atoms the refractive index was 6 to 9% too high, partly because their relaxed cells are denser than the measured ones."}, "notes": ["Local fields, which are strong in a molecule or a molecular ion, would lower the index most along its bonds, and can halve the birefringence.", "The onsets rest on HSE06's gap, which is too narrow in such crystals, and leave out excitons, which lower a real edge and so take back much of that error, or reverse it. In our two tests, that gap lay 0.3 and 0.4 eV above the measured edge of absorption.", "Coordinates of k are in the reciprocal axes of the conventional cell.", "The remaining notes are on the crystal's structure and ground state.", "In a crystal of molecules, the gap in r²SCAN+rVV10 was typically 35 to 45% narrower than by G₀W₀ in our tests."], "values": {"refractive_index_at_long_wavelengths": 1.76, "electronic_permittivity": 3.09, "refractive_index_at_589_nm": 1.81, "refractive_index_at_589_nm_by_polarisation": {"at 41° from a": 1.63, "at 16° from b": 1.84, "at 49° from c": 1.96}, "birefringence_at_long_wavelengths": 0.239, "birefringence_at_589_nm": 0.325, "abbe_number": 15, "onset_of_direct_absorption_at_1_per_μm_eV": 3.48, "onset_above_band_gap_eV": 0.07, "onset_of_direct_absorption_at_10_per_μm_eV": 3.48, "direct_absorption_at_589_nm_per_μm": 0, "efficiency_of_an_ideal_solar_cell_0.5_μm_thick_by_direct_absorption_percent": 0.6}, "structure": {"cell": {"a": 7.45, "b": 7.767, "c": 13.93, "alpha": 95.3, "beta": 91.71, "gamma": 118.28}, "sites": [["N", "2i", 0.1447, 0.2327, 0.3521], ["H", "2i", 0.0375, 0.1244, 0.822], ["H", "2i", 0.0121, 0.1171, 0.0639], ["H", "2i", 0.0875, 0.771, 0.1076], ["H", "2i", 0.1258, 0.4081, 0.6125], ["H", "2i", 0.0864, 0.4585, 0.0523], ["H", "2i", 0.1344, 0.2072, 0.6586], ["H", "2i", 0.1589, 0.7675, 0.2815], ["H", "2i", 0.1782, 0.3651, 0.8829], ["H", "2i", 0.1994, 0.929, 0.8154], ["H", "2i", 0.2287, 0.1973, 0.1461], ["H", "2i", 0.2591, 0.2462, 0.0248], ["H", "2i", 0.3047, 0.4505, 0.7097], ["H", "2i", 0.2802, 0.7872, 0.9542], ["H", "2i", 0.2782, 0.8514, 0.6472], ["H", "2i", 0.4048, 0.691, 0.8779], ["H", "2i", 0.39, 0.7465, 0.146], ["H", "2i", 0.4288, 0.7566, 0.6974], ["H", "2i", 0.4644, 0.6136, 0.0616], ["H", "2i", 0.4737, 0.5858, 0.1857], ["H", "2i", 0.5072, 0.9471, 0.9047], ["H", "2i", 0.4978, 1.0065, 0.7254], ["Si", "2i", 0.0145, 0.4211, 0.2206], ["C", "2i", 0.0058, 0.6595, 0.2481], ["C", "2i", 0.0323, 0.2611, 0.8427], ["C", "2i", 0.148, 0.3527, 0.6788], ["C", "2i", 0.1611, 0.3995, 0.3276], ["C", "2i", 0.1665, 0.4332, 0.1124], ["C", "2i", 0.166, 0.2376, 0.0854], ["C", "2i", 0.2399, 0.8109, 0.7999], ["C", "2i", 0.2831, 0.2663, 0.4257], ["C", "2i", 0.3637, 0.8087, 0.8892], ["C", "2i", 0.3672, 0.8579, 0.7124], ["C", "2i", 0.385, 0.6044, 0.1274], ["C", "2i", 0.4181, 0.4605, 0.4622], ["S", "2i", 0.3528, 0.6056, 0.3969], ["Br", "2i", 0.2775, 0.044, 0.4718]], "relaxed_in": "r²SCAN+rVV10", "starting_structure": "a measured one from the Crystallography Open Database"}, "ground_state": {"method": "r²SCAN+rVV10", "program": "dft", "energy_above_hull_meV_per_atom": 180, "magnetic_order": "none"}, "notes_on_the_results": {"notes": ["Every transition is moved up by 0.65 eV, which makes the least direct gap 3.48 eV, as in HSE06. The band gap in HSE06 is 3.42 eV, and without phonons nothing is absorbed between the two.", "The transition across r²SCAN+rVV10's least direct gap, at a point near k = (0.22, −0.21, 0.36), is allowed: its Kane energy 2|p|²/m is 1.41 eV, as a mean over polarisations.", "Some polarisation reaches 1 per μm at 3.48 eV, and each has done so by 4.69 eV. But they don't all reach it at once until 5.27 eV.", "Up to 10 eV, the mean ε₂, smoothed by 0.1 eV, has peaks of 1.4 at 5.0 eV, 1.6 at 5.5 eV, 2.1 at 7.8 eV and 2.7 at 9.1 eV."]}, "run_times": {"this_property": ["HSE06 single point with band energies (74 atoms, 18 k-points, bands at 8 k-points): 52 s on 32 vCPUs (Intel Xeon).", "r²SCAN+rVV10 single point with independent-particle optics (74 atoms, 32 k-points, 16-point k-mesh for the optics, 265 bands, k·p interpolation between the k-points): 68 s on 16 vCPUs (Intel Xeon).", "r²SCAN+rVV10 single point with independent-particle optics (74 atoms, 32 k-points, 1 k-point for the optics, 102 empty bands): 46 s on 16 vCPUs (AMD EPYC).", "Together these used 58 vCPU-minutes."]}}